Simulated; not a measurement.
{"formula": "LaCuGe", "space_group": "I4_1md", "property": "electric field gradients and quadrupole couplings", "method": {"name": "r²SCAN", "program": "dft", "known_error": "In our tests on 74 crystals, 83 quadrupole couplings of various elements lay typically 10% from the measured ones, and within 25% four times in five, though small ones can be far off."}, "notes": ["The gradients are for atoms at rest. Vzz is the tensor's principal value of largest size. A coupling is the size of eQVzz/h, for the isotope's tabulated quadrupole moment Q (Stone, IAEA, INDC(NDS)-0833, 2021)."], "caution": "Some of these results are doubtful; see the notes after them.", "values": {"sites": {"La": {"Vzz_1e21_V_per_m2": -6.23, "asymmetry": 0.59, "isotope": "139La", "quadrupole_coupling_size_MHz": 31.1, "highest_NQR_line_MHz": 6.41}, "Cu": {"Vzz_1e21_V_per_m2": 9.28, "asymmetry": 0.04, "Vzz_axis": "at right angles to c", "isotope": "63Cu", "quadrupole_coupling_size_MHz": 49.3, "highest_NQR_line_MHz": 24.7}, "Ge": {"Vzz_1e21_V_per_m2": -1.49, "asymmetry": 0.59, "isotope": "73Ge", "quadrupole_coupling_size_MHz": 7.06, "highest_NQR_line_MHz": 1.14}}}, "structure": {"cell": {"a": 4.235, "c": 14.731}, "sites": [["La", "4a", 0, 0, 0], ["Cu", "4a", 0, 0, 0.4144], ["Ge", "4a", 0, 0, 0.582]], "relaxed_in": "r²SCAN", "starting_structure": "a calculated one from the Alexandria database"}, "ground_state": {"method": "r²SCAN", "program": "dft", "energy_above_hull_meV_per_atom": 34, "magnetic_order": "none"}, "notes_on_the_results": {"notes": ["Among the atoms of Cu, Vzz lies along 2 different directions.", "By Löwdin's projections, Cu's d orbitals hold 9.69 electrons, and dxy + dx²−y² − (dxz + dyz)/2 − dz² is −0.02, with z along the axis of Vzz. These counts move charge from anions to cations, so they compare only between sites with like neighbours, and to about 0.03 electron. A positive imbalance makes Vzz more positive, but uneven p orbitals, which aren't counted, often outweigh it.", "At La and Ge, a coarser mesh of k-points may change the gradient by up to a quarter, or by 0.04 × 10²¹ V/m² where it is small.", "The remaining notes are on the crystal's structure and ground state.", "The crystal lies 34 meV per atom above another structure of this formula, one built by analogy with a form of CeCuGe, in space group P6_3/mmc."]}, "run_times": {"this_property": ["r²SCAN single point with electric field gradients (6 atoms, 3,087 k-points): 32 s on 16 vCPUs (Intel Xeon).", "r²SCAN single point with electric field gradients (6 atoms, 1,728 k-points): 35 s on 4 vCPUs (AMD EPYC).", "r²SCAN single point (6 atoms, 800 k-points): 53 s on 4 vCPUs (Intel Xeon).", "Together these used 14 vCPU-minutes."]}}